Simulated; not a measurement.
{"formula": "Mg3Fe2O7", "space_group": "Cmc2_1", "property": "refractive index and optical absorption", "method": {"name": "r²SCAN+U by independent particles, moved to HSE06's gap, without excitons, local fields, phonons or spin–orbit coupling", "program": "dft", "known_error": "We have no test on magnets, and in our tests on 54 other crystals with direct gaps over 1.2 eV, it missed the refractive index measured below the gap by 3% on average."}, "notes": ["HSE06 can hold up moments and open a false gap in a compound that is really a metal, as many with one d electron or a mixed valence are.", "The onsets share the error of HSE06's gap. In our tests on 44 magnetic insulators of 3d metals, HSE06 missed the measured gap, mostly an edge of absorption, by 0.7 eV on average, and was usually too wide.", "The remaining notes are on the crystal's structure and ground state.", "In our tests on oxides, the gap in r²SCAN with a U missed measured ones by 0.5 eV on average, and was about as often too wide as too narrow.", "r²SCAN+U can choose the wrong magnetic order, or give one to a crystal that really has none."], "caution": "Some of these results are doubtful; see the notes after them.", "structure": {"cell": {"a": 17.212, "b": 5.037, "c": 5.397}, "sites": [["Mg", "4a", 0, 0.2392, 0], ["Mg", "8b", 0.1912, 0.2436, 0.1574], ["Fe", "8b", 0.1047, 0.248, 0.579], ["O", "4a", 0, 0.378, 0.6278], ["O", "8b", 0.0783, 0.0613, 0.2384], ["O", "8b", 0.1324, 0.4535, 0.8868], ["O", "8b", 0.2056, 0.129, 0.528]], "relaxed_in": "r²SCAN+U (U = 2.5 eV on Fe)", "starting_structure": "a calculated one from the Alexandria database"}, "values": {"refractive_index_at_long_wavelengths": 2.7, "electronic_permittivity": 7.31, "refractive_index_at_589_nm": 4.04, "refractive_index_at_589_nm_by_polarisation": {"along a": 3.13, "along b": 3.66, "along c": 5.11}, "birefringence_at_long_wavelengths": 0.197, "birefringence_at_589_nm": 1.98, "abbe_number": null, "onset_of_direct_absorption_at_1_per_μm_eV": 1.81, "onset_above_band_gap_eV": 0.31, "onset_of_direct_absorption_at_10_per_μm_eV": 1.91, "direct_absorption_at_589_nm_per_μm": 14, "efficiency_of_an_ideal_solar_cell_0.5_μm_thick_by_direct_absorption_percent": 25.9}, "ground_state": {"method": "r²SCAN+U", "program": "dft", "energy_above_hull_meV_per_atom": 103, "magnetic_order": "antiferromagnetic"}, "notes_on_the_results": {"notes": ["Every transition is moved up by 0.96 eV, which makes the least direct gap 1.51 eV, as in HSE06. That is also its band gap, to within 0.02 eV.", "The transition across r²SCAN+U's least direct gap is forbidden or nearly so: its Kane energy 2|p|²/m is under 0.01 eV. The first transition at that point whose mean Kane energy is 1 eV or more lies 2.32 eV higher.", "Direct absorption that is under 1 per μm, but can still matter in a thick piece, begins at the least direct gap of 1.51 eV.", "Some polarisation reaches 1 per μm at 1.52 eV, and at 1.89 eV all of them do, a spread of 0.37 eV. By axis, it is first reached at 1.53 eV along a, 1.82 eV along b and 1.89 eV along c. In between, the strongest absorption falls back to 0.90 per μm, at 1.76 eV.", "Up to 9 eV, the mean ε₂, smoothed, has peaks of 9.8 at 2.3 eV and 7.3 at 4.1 eV.", "Light of 589 nm lies above the direct gap, so the index there is the real part of a complex one, which we haven't tested and which can change fast with the wavelength. The mean index doesn't rise from 656 nm to 486, where it is 3.75 and 2.80, so it has no Abbe number.", "Sunlight (AM1.5G) offers 29.0 mA/cm² above the band gap of 1.50 eV, of which a film 500 nm thick on a mirror, with no reflection at its front, absorbs 23.5. With only the radiative loss of a perfect absorber with that gap, a film's efficiency would be 25.9%. That is as uncertain as the absorption near the edge.", "The shift exceeds the gap that it corrects, so the strength of the absorption near the edge is uncertain. Where that absorption is strong, the index is uncertain too, even at long wavelengths. In a magnet one shift for all transitions is crude, and those within an ion's own shell, which colour many such crystals, are missing.", "The order of its spins splits polarisations that the given structure makes alike, so the spread of the onsets is unsure, and the birefringence may owe something to that order."]}, "run_times": {"this_property": ["HSE06 single point with band energies (48 atoms, 16 k-points, bands at 4 k-points, spin-polarised): 83 s on 32 vCPUs (AMD EPYC).", "r²SCAN+U single point with independent-particle optics, 2 runs (48 atoms, 96 k-points, spin-polarised): 4.3 min (1 k-point for the optics, 98 empty bands) and 80 min (155 empty bands) on 16 vCPUs (AMD EPYC).", "Together these used 23 vCPU-hours."]}}